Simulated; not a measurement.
{"molecule": "MoCl2I", "what": "The cross section and rate for the ionisation of dichloroiodomolybdenum by electrons, with its polarisability, in the gas", "formula": "Cl2IMo", "about": "Each species is calculated as one molecule in vacuum, in its lowest form found. Molecules are chosen to fill series, and some have never been made.", "series": ["The ions of MCl2I, in the gas", "The ions of MoCl2X, in the gas", "The ions of MoClₙI, in the gas", "The ions of MoCl₃₋ₙIₙ, in the gas"], "method": {"structure": "The lowest form found of the neutral, a quartet, from starts that the learned potential OrbMol-v2 proposed. It was relaxed in ωB97X-D3(BJ), in PySCF.", "cross_section": "The binary-encounter-Bethe (BEB) model of Kim and Rudd (Phys. Rev. A 50, 3954), a formula with no fitted constant, on the binding and kinetic energies of Hartree–Fock orbitals from PySCF 2.15.1. Those are in def2-TZVP. The level with the largest share (71%) of the orbital that ωB97X-D3(BJ)'s ion lacks is moved to ωB97M-V's vertical ionisation energy, as is any that lies above that, and the others keep Hartree–Fock's energies, which are often too deep. The rates depend strongly on those levels, so they're rougher than the peak. It's the total over all the ions that a collision gives, but leaves out excitation followed by autoionisation. Orbitals of like energies are listed together. Atoms beyond Ne have that basis uncontracted, and SBKJC core potentials, after Huo and Kim (Chem. Phys. Lett. 319, 576). Ionisation from those cores is left out.", "on_G₀W₀'s_levels": "The same sum, on ωB97X-D3(BJ)'s orbitals in that basis, with their binding energies from PySCF's G₀W₀ (density-fitted, by analytic continuation), and with no level moved. Each estimates a band of the photoelectron spectrum, without spin–orbit coupling, though beyond about 20 eV a real band often breaks up into satellites. Levels that DFT puts deeper than 40 eV only keep DFT's energies, and are marked so. A level's make-up is Löwdin's, in the free atoms' orbitals. Each spin has levels of its own, which only roughly stand for the ion's multiplets.", "dipole_and_polarisability": "ωB97M-V without its VV10 term, in PySCF, with all electrons in x2c-TZVPPall and diffuse functions. The polarisability is the electronic part alone, from the dipole in small static fields."}, "checks_against_measurements": ["On 1 measured peak cross section of a transition metal's compound, BEB on Hartree–Fock's levels is off by 0.30 Å² (2.0%), but that is too few to judge. BEB on G₀W₀'s levels is off by 9.7%.", "The rates, and the cross sections away from the peak, aren't checked.", "On 23 measured first photoelectron bands of transition metals' compounds (mostly closed shells), G₀W₀ is off by a mean of 0.25 eV (2.6%) and at most 0.7 eV, which passes the limit of 5% that was set beforehand. Their deeper levels aren't checked.", "On 16 measured polarisabilities (of hydrides, halides, three metallocenes and OsO4), ωB97M-V is off by a mean of 0.31 Å³ (3.6%), which passes the limit of 6% that was set beforehand, as do its trends. It had no case like this one, so this counts as unchecked."], "doubts": ["Some of these results are doubtful; see the notes after them."], "vertical_ionisation_energy_eV": {"ωB97M-V": 9.0, "PBE0-D3(BJ)": 8.79, "r²SCAN-D4": 8.53, "B2GP-PLYP-D3(BJ)": 8.74, "CCSD(T)": 8.72}, "Hartree–Fock_orbitals_[binding_eV,kinetic_eV,electrons]": [[10.2, 23.6, 1, "moved to the ionisation energy"], [10.8, 13.8, 3], [11.4, 42.9, 1], [11.7, 30.1, 1], [12.2, 18.0, 1], [12.6, 30.0, 1], [12.9, 29.3, 1], [13.1, 22.7, 3], [13.3, 22.7, 1], [13.7, 22.2, 1], [14.1, 28.1, 1], [14.7, 28.5, 2], [14.8, 39.7, 1], [15.0, 25.4, 1], [15.3, 30.5, 1], [15.4, 38.4, 1], [24.6, 11.3, 2], [29.6, 15.9, 4], [48.6, 51.6, 1], [51.0, 50.2, 2], [55.3, 50.0, 2], [56.7, 49.7, 1], [82.3, 33.2, 1], [86.6, 32.6, 1]], "BEB_cross_section_Å²": {"10 eV": 0.102, "12 eV": 0.637, "15 eV": 2.6, "20 eV": 6.51, "30 eV": 11.2, "50 eV": 14.5, "70 eV": 14.9, "100 eV": 14.2, "200 eV": 10.9, "500 eV": 6.28, "1000 eV": 3.77}, "its_peak": {"eV": 66, "Å²": 14.9}, "BEB_rate_coefficient_for_Maxwellian_electrons_m³_per_s": {"kT = 2 eV": {"value": 4.2e-16, "with_the_methods'_highest_and_lowest_ionisation_energies": [4.2e-16, 4.7e-16]}, "kT = 3 eV": {"value": 3.5e-15, "with_the_methods'_highest_and_lowest_ionisation_energies": [3.5e-15, 3.7e-15]}, "kT = 5 eV": {"value": 2.3e-14, "with_the_methods'_highest_and_lowest_ionisation_energies": [2.3e-14, 2.3e-14]}, "kT = 10 eV": {"value": 1.1e-13, "with_the_methods'_highest_and_lowest_ionisation_energies": [1.1e-13, 1.2e-13]}}, "on_G₀W₀'s_levels": {"G₀W₀_levels_[binding_eV,kinetic_eV,electrons,make-up]": [[8.9, 37.1, 1, "50% I 5p, 41% Mo 4d"], [9.2, 49.4, 1, "59% Mo 4d, 39% Cl 3p"], [9.7, 43.0, 1, "71% Mo 4d"], [10.4, 14.7, 3, "87% I 5p"], [11.3, 25.6, 1, "47% I 5p, 29% Mo 4d"], [11.5, 19.3, 1, "70% I 5p, 20% Cl 3p"], [11.7, 21.6, 1, "54% I 5p, 34% Cl 3p"], [12.2, 23.1, 4, "92% Cl 3p"], [12.7, 28.3, 1, "68% Cl 3p, 29% Mo 4d"], [12.8, 22.8, 1, "72% Cl 3p"], [13.0, 25.3, 1, "56% Cl 3p, 26% Mo 4d"], [13.3, 29.5, 2, "68% Cl 3p, 30% Mo 4d"], [13.7, 30.2, 1, "68% Cl 3p, 27% Mo 4d"], [13.9, 27.3, 2, "77% Cl 3p"], [21.2, 11.5, 2, "91% I 5s"], [25.0, 16.0, 4, "90% Cl 3s"], [44.8, 51.1, 1, "100% Mo 4p", "DFT's"], [46.4, 50.0, 2, "98% Mo 4p", "DFT's"], [48.3, 50.1, 3, "99% Mo 4p", "DFT's"], [73.3, 33.3, 1, "98% Mo 4s", "DFT's"], [75.2, 33.1, 1, "98% Mo 4s", "DFT's"]], "BEB_cross_section_Å²": {"10 eV": 0.151, "12 eV": 1.06, "15 eV": 3.91, "20 eV": 8.32, "30 eV": 13.6, "50 eV": 17.0, "70 eV": 17.3, "100 eV": 16.4, "200 eV": 12.4, "500 eV": 7.07, "1000 eV": 4.23}, "its_peak": {"eV": 64, "Å²": 17.4}, "BEB_rate_coefficient_for_Maxwellian_electrons_m³_per_s": {"kT = 2 eV": 6.3e-16, "kT = 3 eV": 4.9e-15, "kT = 5 eV": 3e-14, "kT = 10 eV": 1.4e-13}, "agreement": "Its first level, at 8.94 eV, is 1% below ωB97M-V's vertical ionisation energy without its spin–orbit shift. Its peak is 16% above that on Hartree–Fock's levels, and its rate at kT = 3 eV is 41% above theirs."}, "in_ωB97M-V": {"dipole_moment_D": 0.35, "mean_polarisability_Å³": 15.8}, "atoms_in_ωB97X-D3(BJ)_Å": "Mo 0.000 0.000 0.000; Cl -0.408 1.050 -1.930; Cl -1.577 -0.221 1.569; I 2.326 -0.968 0.423", "notes_on_the_results": {"doubts": ["In the reference determinant of B2GP-PLYP-D3(BJ), MoCl2I⁺ at the neutral's structure is a mixture of spins (⟨S²⟩ is 2.39, against 2.00 for a pure triplet), which makes B2GP-PLYP-D3(BJ) less sure."]}, "run_times": ["ωB97X-D3(BJ) relaxations of a neutral species, with its vibrations, and its single points in four functionals and with spin–orbit coupling, and its ions at that structure, its Hartree–Fock orbitals and its dipole in small fields, in PySCF (4 atoms): 902 s on 8 vCPUs (AMD EPYC).", "ωB97X-D3(BJ) single points of a neutral and its cation, with the neutral's Hartree–Fock orbitals and G0W0 levels, in PySCF (4 atoms): 112 s on 4 vCPUs (Intel Xeon)."]}